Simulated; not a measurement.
{"formula": "RaMn(CO3)F2", "space_group": "P6_3/m", "property": "altermagnetism and spin splitting", "method": {"name": "r²SCAN+U (U = 1.7 eV on Mn)", "program": "dft", "known_error": "Its classing of a given order agreed with a second analysis for all 137 antiferromagnets in our tests, so it is as sure as the calculated order and structure."}, "notes": ["These values belong to the calculated collinear order, which may well not be the real one, and another order would have others.", "The values leave out spin–orbit coupling.", "The remaining notes are on the crystal's structure and ground state.", "Nearly all the compounds of Ra from which the hull is built are copies of like elements' compounds, so a missing competing phase is likelier than usual.", "In our tests on oxides of divalent Mn or Ni, the gap in r²SCAN with a U was mostly too narrow, by up to 1.8 eV.", "r²SCAN+U can choose the wrong magnetic order, or give one to a crystal that really has none."], "values": {"is_altermagnet": false, "largest_spin_moment_within_a_sphere_μB": 4.15}, "structure": {"cell": {"a": 4.971, "c": 10.152}, "sites": [["Ra", "2b", 0, 0, 0], ["Mn", "2c", "1/3", "2/3", 0.25], ["C", "2d", "2/3", "1/3", 0.25], ["O", "6h", 0.378, 0.124, 0.25], ["F", "4f", "1/3", "2/3", 0.0474]], "relaxed_in": "r²SCAN+U (U = 1.7 eV on Mn)", "starting_structure": "a guess, made by putting other elements into another crystal's structure, with its cell estimated from like compounds, by learned potentials and a fit to DFT's volumes"}, "ground_state": {"method": "r²SCAN+U", "program": "dft", "energy_above_hull_meV_per_atom": 0, "magnetic_order": "antiferromagnetic"}, "notes_on_the_results": {"notes": ["In the calculated order, spins are opposed in 2/3 of the Mn–Mn pairs at 4.97 Å and in 1/3 at 5.83 Å. The real crystal's pattern can be another.", "It isn't an altermagnet, since a translation takes one spin's atoms to the other's, which makes the two spins' bands the same at every k-point. None of the orders that were searched is one."]}}